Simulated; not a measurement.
{"formula": "GaAl2Sb3", "space_group": "Cc", "property": "point defect", "of": {"defect": "Si on Al's site", "site": ["Al", "4a", -0.0003, 0.2496, 0.5]}, "method": {"name": "DD-RSH-CAM supercell at one k-point, with the atoms held where r²SCAN+rVV10 left them after a search in PBEsol, and corrected for its size", "program": "VASP 6.6.1, with our DFT code for the band gap and the permittivities, and pydefect 0.10.1 for the correction", "known_error": "Seventeen donors' levels were 0.19 eV from measured ones on average, but the six deeper than 0.1 eV were 0.4 off and the worst 1.7."}, "notes": ["Charges from +1 to −3 were calculated, in a supercell of 48 atoms whose images lie 11.5 Å apart. There, at one mean-value k-point, away from Γ, VASP relaxed 19 defect structures with PBEsol, and then, with r²SCAN+rVV10, the best at each charge that the defect held. A relaxation stops, often at its first step in the second functional, once it is predicted to gain under 4 meV more in the first or 8 meV in the second, and that gain is counted. One that runs out of steps may have up to 50 meV left. The size correction (after Kumagai and Oba) uses a static permittivity of 12.7 to 12.8 by axis. Of two sites it is on the one that is lowest at a charge of +1, by 0.00 eV in PBEsol. Its other charges were started only there, and on another site its levels may differ.", "VASP then ran DD-RSH-CAM on four of the defect's structures and on the perfect cell, with the atoms held. Those are the states that were stable in r²SCAN or might become so, and the hybrid hasn't tested any other charge. The valence-band top is the perfect cell's highest level, moved by r²SCAN's step from its k-point to the true top, and the gap of 1.6 eV is DD-RSH-CAM's by our DFT code. These values leave out spin–orbit coupling, which narrows the ground state's gap by 0.21 eV. DD-RSH-CAM's share of exact exchange falls from 100% at short range to 9% at long range, which is the inverse of the crystal's electronic permittivity, and is half way between at 0.4 Å.", "Only the nearest neighbours are listed, so longer bonds may be left out.", "The remaining notes are on the crystal's structure and ground state.", "The gap in r²SCAN+rVV10 is typically 20 to 30% too narrow, by our tests.", "With spin–orbit coupling a gap in r²SCAN+rVV10 is usually too narrow, so it needn't be nearer the real one than the gap without."], "caution": "Some of these results are doubtful; see the notes after them.", "structure": {"cell": {"a": 7.518, "b": 13.024, "c": 7.519, "beta": 109.38}, "sites": [["Ga", "4a", 0, 0.0828, 0], ["Al", "4a", -0.0003, 0.2496, 0.5], ["Al", "4a", 0.0005, 0.4165, 1.0003], ["Sb", "4a", 0.1244, 0.0826, 0.3736], ["Sb", "4a", 0.1244, 0.2489, 0.8752], ["Sb", "4a", 0.1266, 0.4166, 0.3756]], "relaxed_in": "r²SCAN+rVV10", "starting_structure": "a calculated one from the Alexandria database"}, "values": {"host_band_gap_eV": 1.64, "stable_charges": [1, 0], "transition_levels": [{"charges": "+1/0", "above_valence_band_eV": null, "below_conduction_band_eV": null}]}, "ground_state": {"method": "r²SCAN+rVV10", "program": "our DFT code", "energy_above_hull_meV_per_atom": 3, "magnetic_order": "none"}, "notes_on_the_results": {"notes": ["A carrier is widely spread in the hybrid. In so small a cell its exchange with itself and the size correction then make its level too deep, so that isn't settled.", "As the Fermi level rises through the gap, the defect's charge goes from +1 to 0. (+1/0) isn't settled, and came out 1.52 eV above the valence-band top and 0.11 eV below the conduction-band bottom. No negative state was found to be stable in the gap (though the crossing (0/−1) lies only 0.05 eV inside the conduction band).", "Counting from the valence-band top, the study from r²SCAN+rVV10's energies, in HSE06's gap of 1.6 eV, has (+1/−1) at 1.36 eV. That puts (+1/−1) 0.23 eV below HSE06's conduction-band bottom.", "At a charge of +1, it has 4 Sb at 2.62 Å, where Al had 4 Sb at 2.66 Å. At a charge of 0, with one unpaired electron and 45% of the atoms' spin on one Si and one Sb, it has 4 Sb at 2.64 to 2.68 Å, where Al had 4 Sb at 2.66 Å.", "At a charge of 0 a carrier has a wide orbital, which in so small a cell gains up to 0.15 eV too much by exchange with itself, so it may be bound that much less."]}, "run_times": {"this_property": ["Our DFT code, r²SCAN DFPT permittivity and Born charges with their ground state (12 atoms, 4×4×4 k-mesh, 6×6×6 k-mesh for the density and further k-points of its own for the field's response): 4.2 min on 16 vCPUs (AMD EPYC).", "Our DFT code, RPA@r²SCAN dielectric matrix at one q-point with its ground state (12 atoms, 1 k-point, 1,449 empty bands, 150 eV screening cutoff): 29 s on 16 vCPUs (AMD EPYC).", "Our DFT code, DD-RSH-CAM single point (12 atoms, 36 k-points): 2.4 min on 16 vCPUs (AMD EPYC).", "Our DFT code, DD-RSH-CAM's screened stand-in single point with band energies (12 atoms, 36 k-points, bands at 3 k-points): 3.2 min on 16 vCPUs (AMD EPYC).", "Our DFT code, r²SCAN single point, 2 runs (12 atoms): 10 s (3×3×3 k-mesh) and 43 s (5×5×5 k-mesh) on 4 vCPUs.", "Our DFT code, r²SCAN single point with band energies (12 atoms, 3×3×3 k-mesh, bands at 76 k-points): 12 s on 16 vCPUs (Intel Xeon).", "Our DFT code, r²SCAN single point with band energies, 4 runs (12 atoms): from 11 s (3×3×3 k-mesh, bands at 9 k-points) to 20 s (4×4×4 k-mesh, bands at 4 k-points) on 4 vCPUs (AMD EPYC), summing to 67 s.", "Our DFT code, HSE06 single point with band energies (12 atoms, 36 k-points, bands at 2 k-points): 2.2 min on 16 vCPUs (AMD EPYC).", "Our DFT code, r²SCAN DFPT Γ-point phonons, permittivity and Born charges with their ground state (12 atoms, 4×4×4 k-mesh, 6×6×6 k-mesh for the density and further k-points of its own for the field's response): 4.3 min on 16 vCPUs (AMD EPYC).", "pydefect, finite-size charge corrections, 23 runs: 2 to 3 s each on 4 vCPUs, summing to 53 s.", "Its runs, timed or not, include those on the perfect crystal, and the semilocal search for the defect's structures."]}}